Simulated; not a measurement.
{"material": "amorphous SiO₂/largely crystalline HfO₂ with an oxide layer of 50% Ga and 50% Y", "family": "dipole layers between amorphous silica and largely crystalline hafnia", "design": {"dopant": "Ga", "codopant": "Y", "share": 50}, "added_cations_1e14_per_cm2": {"Ga": 3.63, "Y": 3.63}, "method": "Learned potentials made this structure. NEP89 quenched the two films, and PET-MAD relaxed them, and then, with every mass set to 25 u, melted the middle of the stack at 5000 K, held it at 3200 K for 4.5 ps, cooled it to 1400 K in 9 ps and then to 100 K, and relaxed it. r²SCAN at 500 eV (PAW, Γ point, dipole correction) then relaxed it for up to 12 steps, towards 0.12 eV/Å. Atoms tagged 0 stayed where the potentials put them, and those tagged 2 moved as one body. The undoped stacks' and crystalline oxides' values were calculated beforehand in the DFT code, with the same PAW files. A threshold shift is the vacuum step of a blank, which is the same stack with a layer of HfO₂, less this stack's.", "check_against_measurements": "This method missed its check: for six elements, differences between mean shifts were 0.32 V off, where 0.25 was allowed and predicting no change gives 0.44. That supports a large change's direction, and not its size. The other quantities are unchecked. No measured shift was compared for Ga. Measured with Y alone, in other stacks: −0.14 V for 0.1 nm of its oxide, and −0.22 V for 0.7 nm (Zheng et al., IEEE Transactions on Electron Devices, 2022).", "limits": "There is no silicon channel, gate metal or fixed charge, and the layer was put at the interface by hand. The potentials have no explicit long-range electrostatics. PET-MAD's energies favour large dipoles more than r²SCAN's do, so it probably exaggerates differences between layers. The slab's free faces can set its gap. The melt's height is fixed by an assumed volume for each oxide, which the added thickness mostly repeats.", "note": "This is one small glass. Its step scatters from glass to glass by 0.6 to 1.2 V, depending on the layer, so only the mean of many is a prediction. A state's shares are as the DFT code divides it among the atoms, and another division would give other shares.", "zero_of_the_shifts": "The blank only adds HfO₂ to HfO₂, which should shift nothing, yet its vacuum step lies 0.26 ± 0.05 V from that of the stack with no layer, for an unknown cause. So the zero of these shifts is unsure by about that much, and those from the blank were mostly more negative than the measured ones. This layer's mean shift is negative from the blank and positive from the stack with no layer, so the calculation doesn't show which way it moves a threshold.", "threshold_shift_of_all_cells_V": {"mean": -0.249, "standard_error": 0.071, "cells": 126, "mean_from_the_stack_with_no_layer": 0.009}, "r2SCAN": {"vacuum_step_hafnia_less_silica_eV": -1.711, "slab_gap_eV": 4.183, "highest_filled_state_shares": {"Si": 0.0, "O": 0.95, "Hf": 0.02, "Ga": 0.03, "Y": 0.0}, "lowest_empty_state_shares": {"Si": 0.0, "O": 0.4, "Hf": 0.59, "Ga": 0.0, "Y": 0.0}, "threshold_shift_V": 0.017, "largest_force_left_eV_per_angstrom": 0.101, "dopants": {"Ga": {"effective_coordination_number": 3.93, "oxygen_bond_angstrom": 1.842, "share_of_its_oxygens_on_Si": 0.5, "share_of_its_oxygens_on_Hf": 0.36}, "Y": {"effective_coordination_number": 5.33, "oxygen_bond_angstrom": 2.305, "share_of_its_oxygens_on_Si": 0.57, "share_of_its_oxygens_on_Hf": 0.52}}, "Si_O_Si_bridges": 38, "oxygens_on_one_Si": 20, "O_O_bonds": 0}, "structure_from_the_learned_potentials": {"cell_angstrom": [10.5, 10.5, 29.0], "elements": "Si O O O O O Si O O O O O Si Si O Si O O O Si O O O Si O Si Si Si O O Si Si O Si Si Si O O O Si Si O Si O O Si O O O O O Si O Si O O O O Si O Si O Si O O O O O O O O O O O O O O O Hf Hf O O O O O Hf Hf Hf Hf O O O O O O O Hf O Hf Hf O Hf O Hf Hf O O O O O Hf O O O O O O Hf O O O Hf O O Hf Hf O Hf O O Hf O Hf Hf O Hf O O O O O O Hf Hf O O Ga Y O O O Ga Ga Y O O Ga O O O Y O Y O", "tags": "11011111001111111000010010000111011000100000100000101010101000101110011111122212122121211121221121222221222111211212211212111112221221221112221111111111111111111111", "positions_angstrom": [[2.354, 1.891, 13.247], [4.241, 5.447, 12.858], [5.498, 1.942, 7.792], [5.462, 7.707, 11.866], [10.328, 3.855, 12.028], [3.602, 6.595, 10.48], [2.329, 6.319, 9.493], [3.655, 1.96, 20.13], [8.62, 5.064, 6.693], [3.021, 6.167, 7.999], [2.891, 0.787, 12.17], [8.061, 3.709, 10.756], [5.904, 8.958, 10.926], [9.266, 2.793, 11.323], [7.228, 4.86, 14.179], [7.059, 6.237, 15.057], [6.046, 5.331, 10.975], [2.45, 4.68, 5.79], [6.457, 4.384, 8.022], [3.416, 8.642, 6.254], [3.221, 0.674, 7.432], [8.142, 5.866, 9.273], [1.993, 8.897, 7.05], [6.089, 3.212, 6.97], [1.335, 5.613, 12.968], [8.752, 9.887, 7.315], [2.376, 6.126, 6.484], [6.188, 8.374, 7.805], [5.011, 3.895, 5.967], [3.747, 1.718, 9.892], [1.368, 4.447, 11.809], [4.193, 0.939, 11.234], [9.232, 0.253, 6.015], [7.698, 5.315, 10.737], [7.532, 0.781, 15.397], [0.744, 7.982, 7.576], [3.233, 3.182, 7.785], [9.786, 8.64, 7.487], [1.177, 7.457, 9.123], [7.53, 5.58, 7.809], [8.826, 3.444, 6.594], [0.48, 1.343, 7.633], [0.002, 1.269, 6.073], [3.533, 9.895, 5.223], [1.604, 5.053, 10.308], [3.462, 3.5, 6.186], [7.404, 2.807, 6.122], [4.726, 8.61, 7.187], [8.807, 0.345, 8.634], [3.287, 2.171, 5.279], [8.386, 3.723, 18.287], [3.953, 1.818, 8.334], [0.971, 1.597, 13.949], [2.821, 0.724, 5.826], [2.371, 3.284, 12.312], [9.991, 2.781, 5.666], [5.456, 1.774, 11.897], [9.069, 2.975, 8.136], [4.821, 6.259, 11.536], [6.768, 6.92, 7.386], [9.789, 1.638, 8.693], [0.836, 6.633, 6.646], [7.74, 8.931, 18.852], [7.237, 9.408, 7.141], [4.642, 9.964, 10.807], [10.158, 1.991, 10.218], [6.408, 0.64, 16.608], [3.229, 7.18, 5.573], [1.272, 0.677, 5.312], [8.526, 6.095, 11.84], [8.404, 2.026, 16.033], [6.216, 8.465, 9.414], [5.342, 3.007, 15.834], [10.492, 6.138, 15.611], [0.72, 3.273, 17.724], [10.064, 5.452, 23.728], [2.006, 5.458, 23.767], [7.575, 3.71, 21.959], [2.244, 1.93, 18.409], [0.858, 0.203, 23.348], [8.64, 10.17, 15.042], [10.101, 3.702, 21.77], [2.008, 8.952, 23.767], [6.803, 7.628, 19.147], [4.808, 5.464, 23.709], [10.294, 0.355, 19.699], [3.439, 8.957, 22.232], [7.757, 1.77, 18.072], [10.109, 3.637, 19.527], [1.542, 10.29, 18.878], [4.81, 1.964, 23.71], [9.427, 6.735, 18.043], [10.1, 7.204, 21.771], [4.849, 7.209, 21.75], [0.897, 2.05, 19.952], [8.835, 1.894, 20.089], [8.692, 5.46, 22.255], [4.155, 8.984, 20.06], [8.691, 1.96, 22.254], [0.859, 7.205, 23.349], [7.577, 7.212, 21.959], [6.1, 0.212, 23.342], [4.808, 8.962, 23.706], [2.254, 9.201, 17.328], [0.86, 3.704, 23.349], [2.32, 0.204, 21.949], [4.848, 3.707, 21.754], [6.934, 10.312, 19.168], [0.52, 9.145, 16.251], [1.416, 7.589, 18.317], [6.101, 3.711, 23.342], [3.637, 2.026, 14.271], [9.5, 0.698, 17.939], [7.248, 5.462, 23.772], [3.474, 3.5, 18.028], [2.323, 3.707, 21.952], [10.064, 8.96, 23.726], [9.405, 7.826, 16.183], [6.252, 5.325, 20.08], [2.01, 1.954, 23.767], [2.139, 0.978, 16.556], [6.101, 7.212, 23.339], [6.042, 2.243, 19.138], [8.988, 5.466, 20.149], [4.797, 7.086, 19.489], [7.566, 5.609, 18.534], [0.933, 5.206, 19.434], [3.44, 1.957, 22.235], [7.251, 1.963, 23.777], [7.573, 0.214, 21.96], [4.865, 3.896, 19.625], [7.248, 8.963, 23.773], [3.439, 5.459, 22.234], [5.017, 0.383, 19.667], [2.32, 7.207, 21.947], [8.691, 8.963, 22.253], [9.073, 8.951, 19.92], [5.554, 6.783, 15.005], [3.628, 5.544, 20.102], [4.848, 0.21, 21.753], [10.068, 1.954, 23.723], [10.099, 0.2, 21.768], [0.044, 6.928, 19.656], [4.337, 1.034, 15.999], [3.982, 0.534, 17.99], [5.384, 5.229, 17.918], [4.427, 4.345, 16.626], [10.461, 0.86, 15.727], [8.278, 7.24, 14.528], [8.164, 8.88, 17.335], [6.564, 1.199, 14.13], [2.837, 5.912, 14.075], [7.082, 0.836, 12.364], [9.499, 5.543, 13.616], [8.609, 1.802, 12.386], [3.978, 9.636, 15.696], [4.347, 7.832, 15.803], [4.001, 7.784, 17.656], [7.55, 6.067, 16.578], [2.973, 4.786, 15.588], [1.37, 5.389, 17.115], [2.716, 7.386, 15.094], [5.537, 3.348, 13.688], [7.135, 9.737, 11.597]]}, "structure_after_r2SCAN": {"cell_angstrom": [10.5, 10.5, 29.0], "elements": "Si O O O O O Si O O O O O Si Si O Si O O O Si O O O Si O Si Si Si O O Si Si O Si Si Si O O O Si Si O Si O O Si O O O O O Si O Si O O O O Si O Si O Si O O O O O O O O O O O O O O O Hf Hf O O O O O Hf Hf Hf Hf O O O O O O O Hf O Hf Hf O Hf O Hf Hf O O O O O Hf O O O O O O Hf O O O Hf O O Hf Hf O Hf O O Hf O Hf Hf O Hf O O O O O O Hf Hf O O Ga Y O O O Ga Ga Y O O Ga O O O Y O Y O", "tags": "11011111001111111000010010000111011000100000100000101010101000101110011111122212122121211121221121222221222111211212211212111112221221221112221111111111111111111111", "positions_angstrom": [[2.479, 2.134, 13.155], [4.323, 5.582, 12.808], [5.498, 1.942, 7.792], [5.525, 7.8, 11.832], [10.379, 3.962, 12.002], [3.647, 6.675, 10.442], [2.354, 6.397, 9.473], [3.792, 2.46, 19.967], [8.62, 5.064, 6.693], [3.021, 6.167, 7.999], [3.019, 0.904, 12.233], [8.094, 3.794, 10.804], [5.968, 9.057, 10.909], [9.322, 2.878, 11.333], [7.285, 5.252, 14.102], [7.139, 6.697, 14.864], [6.117, 5.418, 10.96], [2.45, 4.68, 5.79], [6.457, 4.384, 8.022], [3.416, 8.642, 6.254], [3.221, 0.674, 7.432], [8.2, 5.886, 9.233], [1.993, 8.897, 7.05], [6.089, 3.212, 6.97], [1.406, 5.737, 12.899], [8.752, 9.887, 7.315], [2.376, 6.126, 6.484], [6.188, 8.374, 7.805], [5.011, 3.895, 5.967], [3.73, 1.743, 9.886], [1.399, 4.564, 11.749], [4.267, 1.03, 11.224], [9.232, 0.253, 6.015], [7.772, 5.402, 10.714], [7.616, 1.122, 15.302], [0.744, 7.982, 7.576], [3.233, 3.182, 7.785], [9.786, 8.64, 7.487], [1.2, 7.522, 9.122], [7.53, 5.58, 7.809], [8.826, 3.444, 6.594], [0.48, 1.343, 7.633], [0.002, 1.269, 6.073], [3.533, 9.895, 5.223], [1.597, 5.156, 10.252], [3.462, 3.5, 6.186], [7.404, 2.807, 6.122], [4.726, 8.61, 7.187], [8.807, 0.345, 8.634], [3.287, 2.171, 5.279], [8.532, 4.236, 18.077], [3.953, 1.818, 8.334], [1.073, 1.927, 13.834], [2.821, 0.724, 5.826], [2.471, 3.424, 12.107], [9.991, 2.781, 5.666], [5.539, 1.902, 11.796], [9.069, 2.975, 8.136], [4.887, 6.369, 11.472], [6.768, 6.92, 7.386], [9.789, 1.638, 8.693], [0.836, 6.633, 6.646], [7.866, 9.436, 18.706], [7.237, 9.408, 7.141], [4.694, 10.045, 10.805], [10.159, 2.031, 10.216], [6.534, 1.06, 16.55], [3.229, 7.18, 5.573], [1.272, 0.677, 5.312], [8.616, 6.245, 11.747], [8.492, 2.414, 15.825], [6.245, 8.517, 9.41], [5.484, 3.422, 15.662], [10.582, 6.599, 15.468], [0.868, 3.8, 17.572], [10.213, 5.971, 23.559], [2.156, 5.977, 23.598], [7.724, 4.229, 21.79], [2.368, 2.427, 18.243], [1.008, 0.721, 23.179], [8.711, 10.506, 14.916], [10.25, 4.221, 21.602], [2.157, 9.47, 23.598], [6.922, 8.135, 18.974], [4.957, 5.983, 23.54], [10.418, 0.875, 19.537], [3.588, 9.476, 22.064], [7.885, 2.292, 17.91], [10.257, 4.158, 19.346], [1.66, 10.805, 18.742], [4.959, 2.482, 23.542], [9.533, 7.237, 17.875], [10.25, 7.723, 21.602], [4.999, 7.728, 21.582], [1.024, 2.564, 19.786], [8.966, 2.421, 19.917], [8.841, 5.979, 22.086], [4.284, 9.49, 19.873], [8.84, 2.479, 22.086], [1.008, 7.724, 23.181], [7.726, 7.731, 21.791], [6.249, 0.731, 23.174], [4.958, 9.48, 23.538], [2.358, 9.695, 17.197], [1.009, 4.222, 23.181], [2.47, 0.723, 21.78], [4.998, 4.226, 21.585], [7.074, 10.813, 19.054], [0.634, 9.576, 16.111], [1.526, 8.107, 18.199], [6.25, 4.23, 23.173], [3.751, 2.424, 14.148], [9.627, 1.209, 17.78], [7.398, 5.98, 23.603], [3.628, 3.977, 17.884], [2.472, 4.226, 21.783], [10.213, 9.479, 23.558], [9.448, 8.284, 15.982], [6.385, 5.834, 19.891], [2.159, 2.472, 23.598], [2.236, 1.43, 16.423], [6.25, 7.73, 23.17], [6.176, 2.746, 18.964], [9.108, 5.972, 19.98], [4.922, 7.591, 19.307], [7.699, 6.107, 18.344], [1.053, 5.731, 19.271], [3.589, 2.475, 22.066], [7.4, 2.482, 23.608], [7.722, 0.732, 21.792], [5.007, 4.395, 19.459], [7.397, 9.482, 23.604], [3.588, 5.978, 22.066], [5.152, 0.89, 19.5], [2.469, 7.726, 21.779], [8.84, 9.481, 22.084], [9.198, 9.452, 19.768], [5.648, 7.262, 14.807], [3.772, 6.05, 19.927], [4.997, 0.729, 21.585], [10.217, 2.472, 23.554], [10.248, 0.719, 21.599], [0.138, 7.447, 19.49], [4.491, 1.433, 15.843], [4.109, 1.023, 17.83], [5.553, 5.683, 17.714], [4.574, 4.761, 16.462], [10.553, 1.228, 15.588], [8.38, 7.641, 14.281], [8.317, 9.39, 17.2], [6.545, 1.425, 14.087], [2.912, 6.19, 13.942], [7.116, 0.956, 12.347], [9.587, 5.852, 13.553], [8.659, 1.903, 12.41], [4.029, 10.057, 15.548], [4.377, 8.245, 15.593], [4.064, 8.211, 17.462], [7.673, 6.668, 16.391], [3.066, 5.182, 15.507], [1.506, 5.919, 16.979], [2.8, 7.744, 14.826], [5.678, 3.674, 13.51], [7.184, 9.843, 11.598]]}, "run_times": ["melt and quench of 2 cells with the learned potential PET-MAD, 64 runs (164 atoms): 1,965 to 5,488 s each on 4 vCPUs (AMD EPYC, Intel Xeon).", "r²SCAN relaxation, 127 runs (164 atoms): 103 to 983 s each on 16 vCPUs (AMD EPYC, Intel Xeon).", "HSE06 single point, 4 runs (164 atoms): 441 to 606 s each on 16 vCPUs (AMD EPYC)."]}